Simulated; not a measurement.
{"formula": "NdPO4", "space_group": "P6_222", "property": "band gap", "method": {"name": "HSE06, without phonons or spin–orbit coupling", "program": "our DFT code", "known_error": "In our tests on 19 crystals other than halides to which it gave over 6 eV, HSE06 missed the measured gap, mostly an edge of absorption, by 0.65 eV on average, and was usually too narrow."}, "notes": ["Real 4f levels can lie within the gap, and absorb light below it.", "The remaining notes are on the crystal's structure and ground state.", "A real form can lie above another if it is made at high pressure or temperature. DFT can also misrank two forms, as r²SCAN puts rutile above anatase, and hcp Co above bcc.", "Nd is calculated as trivalent, with its 4f electrons held in the core, so their moment and levels are left out. Its PAW file is pslibrary's, regenerated with an added f projector that was set by agreement with VASP."], "values": {"band_gap_eV": 7.02, "gap_type": "direct", "valence_top_at": "Γ", "conduction_bottom_at": "Γ", "least_direct_gap_eV": 7.02}, "structure": {"cell": {"a": 7.13, "c": 6.357}, "sites": [["Nd", "3c", 0.5, 0, 0], ["P", "3d", 0.5, 0, 0.5], ["O", "12k", 0.137, 0.4464, 0.3152]], "relaxed_in": "r²SCAN", "starting_structure": "a calculated one from the Materials Project"}, "ground_state": {"method": "r²SCAN", "program": "our DFT code", "energy_above_hull_meV_per_atom": 35, "band_gap_eV": 5.97, "magnetic_order_without_4f_moments": "none"}, "notes_on_the_results": {"notes": ["The remaining notes are on the crystal's structure and ground state.", "The crystal lies 35 meV per atom above another structure of this formula, a measured one (COD 9001650) in space group P2_1/c."]}, "run_times": {"this_property": ["Our DFT code, HSE06 single point with band energies (18 atoms, 3×3×3 k-mesh, bands at 5 k-points): 90 s on 16 vCPUs (AMD EPYC)."]}}